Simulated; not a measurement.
{"formula": "Bi2ZnCoO6", "space_group": "R3", "property": "magnetic ordering temperature, exchange couplings and magnons", "method": {"name": "r²SCAN linear response, with a classical Monte Carlo", "program": "The DFT code and UppASD 6.0.2", "known_error": "Our tests had too few crystals with such spins to give its error."}, "notes": ["These values belong to the calculated collinear order, which may well not be the real one, and another order would have others.", "The spins are turned slightly, with all the electrons free to relax, and the energy is mapped on E = −Σ J e·e over pairs of unit vectors, so a positive J favours parallel spins.", "The response is on a k-mesh of 108 points, with 212 empty bands and a smearing of 0.05 eV.", "The response leaves out the U with which the crystal was relaxed.", "The Curie–Weiss temperature is much rougher than an ordering temperature, and can have the wrong sign where couplings compete.", "With the same couplings, quantum spins S would have mean-field and Curie–Weiss temperatures (S + 1)/S times as large as these classical ones.", "An element's sites are numbered as they come in the structure.", "The values leave out spin–orbit coupling.", "The remaining notes are on the crystal's structure and ground state.", "r²SCAN+U can choose the wrong magnetic order, or give one to a crystal that really has none."], "caution": "Some of these results are doubtful; see the notes after them.", "values": {"neel_temperature_K": null}, "structure": {"cell": {"a": 5.473, "c": 13.743}, "sites": [["Bi", "3a", 0, 0, 0], ["Bi", "3a", 0, 0, 0.4871], ["Zn", "3a", 0, 0, 0.222], ["Co", "3a", 0, 0, 0.707], ["O", "9b", -0.0025, 0.4235, 0.4464], ["O", "9b", 0.091, 0.7245, 0.2866]], "relaxed_in": "r²SCAN+U (U = 2.3 eV on Co)", "starting_structure": "a calculated one from the Alexandria database"}, "ground_state": {"method": "r²SCAN+U", "program": "dft", "energy_above_hull_meV_per_atom": 114, "magnetic_order": "antiferromagnetic"}, "notes_on_the_results": {"notes": ["None of the figures below is given as a value, since its spins lie on molecules or small clusters, whose atoms turn together, and the model takes each atom for a spin of its own.", "In this calculation it is an insulator, with a gap of 0.21 eV. That is judged on a k-mesh, between whose points so narrow a gap may close. Its spins are Co 0.69 μB, with what they induce around them. The moment on O2 (0.11 μB) counts as induced, and not as a spin.", "The chief couplings in meV, each with the first atom's number of such neighbours and how their spins lie: Co–Co +4.62 (6 at 5.47 Å, parallel), −0.90 (6 at 5.57 Å, opposed), −0.18 (6 at 7.80 Å, opposed), −0.34 (6 at 9.48 Å, parallel), −0.13 (6 at 9.53 Å, opposed), −0.08 (6 at 9.53 Å, opposed).", "All of one atom's couplings add up to: Co +34.0 meV. In such a sum each counts as positive where it favours this order. The model fades them out between 7 and 14 Å, and each sum is of the faded ones, though the chief couplings are given whole. In the model, parallel spins lie 7.3 meV per spin above this order, with the structure held.", "In the model this order is stable against every small turn, so no spiral, canting or other order lies lower.", "In a classical Monte Carlo (UppASD) it orders at 100 K, against 131 K in mean field. The Curie–Weiss temperature is +75 K for these classical spins.", "Magnons, by UppASD's linear spin-wave theory without anisotropy: their band is 142 meV wide, and long waves travel at 24 km/s in the fastest direction and 17 in the slowest.", "In our tests this response put near neighbours' couplings up to about 4 meV too far in favour of the order that it started from. With couplings as weak as these, that can decide whether the order is stable, and raise its temperature and its magnons' energies and speeds.", "The remaining notes are on the crystal's structure and ground state.", "Where a spin is spread over several atoms, as here, the gap in r²SCAN+U was mostly from a tenth to nearly all of HSE06's in our tests."]}, "run_times": {"this_property": ["r²SCAN single point (20 atoms, 64 k-points, spin-polarised, light settings): 55 s on 4 vCPUs (AMD EPYC).", "r²SCAN single point with exchange couplings (20 atoms, 108 k-points, spin-polarised): 5.8 min on 16 vCPUs (AMD EPYC).", "UppASD, classical Heisenberg Monte Carlo temperature scan with the model's ground state and spin waves (2 spins and 86 couplings per cell, supercells of some thousands of spins): 24 s on 16 vCPUs (AMD EPYC).", "Together these used 1.7 vCPU-hours."]}}